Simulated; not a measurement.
{"formula": "YAgTeSe", "space_group": "Cmm2", "property": "band gap under pressure", "method": {"name": "r²SCAN+rVV10, from cells of slightly less and more volume with the shape and atoms relaxed, at 0 K", "program": "dft", "known_error": "In our tests of r²SCAN on nine mostly stiff crystals without moments, the gap's dE/d ln V was on average 1.0 eV from the measured one and its dE/dP 7 meV per GPa, though a soft crystal's error per GPa can be many times that."}, "notes": ["The slopes leave out spin–orbit coupling, which can change them.", "The remaining notes are on the crystal's structure and ground state.", "r²SCAN+rVV10 puts Cu's and Ag's filled d levels too high, so such a compound's gap is typically 0.6 to 1.1 eV too narrow, and can close."], "caution": "Some of these results are doubtful; see the notes after them.", "values": {"gap_slope_with_pressure_meV_per_GPa": -18.0, "gap_slope_with_log_volume_eV": 0.97, "least_direct_gap_slope_with_log_volume_eV": 0.97, "hydrostatic_bulk_modulus_GPa": 53.6}, "structure": {"cell": {"a": 9.398, "b": 10.317, "c": 4.388}, "sites": [["Ag", "4c", 0.25, 0.25, 0], ["Y", "2a", 0, 0, 0.1556], ["Y", "2b", 0, 0.5, 0.7437], ["Te", "4e", 0, 0.2069, 0.6622], ["Se", "4d", 0.3002, 0, 0.2307]], "relaxed_in": "r²SCAN+rVV10", "starting_structure": "a calculated one from the Open Quantum Materials Database"}, "ground_state": {"method": "r²SCAN+rVV10", "program": "dft", "energy_above_hull_meV_per_atom": 48, "band_gap_eV": 0.95, "band_gap_with_spin_orbit_eV": 0.94, "magnetic_order": "none"}, "notes_on_the_results": {"notes": ["With 2% less and more volume (steps of 0.02 in ln V), and the shape and atoms relaxed, the pressure changes by +1.11 and −1.03 GPa, which is a bulk modulus of 53.6 GPa. Each 1% of volume changes a by 0.31%, b by 0.30% and c by 0.39%.", "The r²SCAN+rVV10 gap changes by −19 meV when squeezed and by +19 meV when stretched, so dE/d ln V is 0.97 eV and dE/dP is −18.0 meV per GPa.", "The gap stays direct, so the least direct gap has nearly the same slope.", "A slope of under 1 eV in the volume is within the method's error, so even its sign is unsure."]}, "run_times": {"this_property": ["r²SCAN+rVV10 relaxation in a fixed cell, 6 runs (8 atoms, 168 k-points): from 19 s (3 steps) to 32 s (4 steps) on 16 vCPUs (Intel Xeon), summing to 2.7 min.", "r²SCAN+rVV10 single point with band energies, 3 runs (8 atoms, 120 k-points): from 27 s to 34 s (both of those: bands at 46 k-points) on 4 vCPUs (Intel Xeon), summing to 89 s.", "Together these used 50 vCPU-minutes."]}}